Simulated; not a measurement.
{"formula": "CdZnS2", "space_group": "Pna2_1", "property": "dielectric response", "method": {"name": "r²SCAN perturbation theory, at 0 K", "program": "dft", "known_error": "In our tests against measurements, in r²SCAN, electronic permittivities of main-group and closed-shell compounds were typically 4% too high (65 crystals), and static ones under 20 were 4% off (85, mostly measured at room temperature)."}, "notes": ["The indices and the reflectance, at normal incidence, hold well below the gap and above the vibrations, and the polarisability is by Clausius and Mossotti's relation. A single permittivity is a mean over directions, and the single index and the reflectance follow from the mean electronic permittivity. The principal indices are listed lowest first, and the birefringence is their spread.", "Tensors have x along a and y in the plane of a and b, and a Born tensor is that of the atom at its site's listed position, with a row for each direction of the field. An element's sites are numbered in the structure's order.", "The listed frequencies are harmonic, at Γ and transverse, with each degenerate set given once. Stability away from Γ wasn't calculated.", "The static permittivity is for a cell that keeps its shape, so it leaves out any part from a piezoelectric strain.", "The remaining notes are on the crystal's structure and ground state.", "The gap in r²SCAN is typically 20 to 30% too narrow, by our tests."], "caution": "Some of these results are doubtful; see the notes after them.", "structure": {"cell": {"a": 6.866, "b": 7.988, "c": 6.5}, "sites": [["Cd", "4a", 0.0876, 0.1235, 0], ["Zn", "4a", 0.0781, 0.6261, -0.0003], ["S", "4a", 0.0678, 0.6115, 0.6402], ["S", "4a", 0.097, 0.1386, 0.6083]], "relaxed_in": "r²SCAN", "starting_structure": "a calculated one from the Alexandria database"}, "values": {"static_permittivity": 8.83, "electronic_permittivity": 5.42, "ionic_permittivity": 3.41, "refractive_index": 2.33, "principal_refractive_indices": [2.315, 2.328, 2.343], "birefringence": 0.029, "reflectance_below_the_gap": 0.159, "electronic_polarisability_Å3_per_formula_unit": 12.7, "static_permittivity_tensor": [[8.62, 0, 0], [0, 8.65, 0], [0, 0, 9.21]], "electronic_permittivity_tensor": [[5.36, 0, 0], [0, 5.42, 0], [0, 0, 5.49]], "born_charges_e": [{"site": "Cd", "mean": 2.16, "tensor": [[2.09, -0.02, 0.03], [0.04, 2.15, 0.04], [0, -0.03, 2.23]]}, {"site": "Zn", "mean": 2.01, "tensor": [[2.01, 0.01, -0.02], [-0.05, 1.96, -0.04], [0.01, 0.03, 2.06]]}, {"site": "S1", "mean": -2.08, "tensor": [[-1.96, -0.03, -0.02], [-0.05, -2.07, -0.07], [-0.03, -0.07, -2.21]]}, {"site": "S2", "mean": -2.09, "tensor": [[-2.14, 0.05, 0.02], [0.06, -2.05, 0.05], [0.02, 0.04, -2.08]]}], "infrared_active_frequencies_cm-1": [51, 52, 65, 72, 74, 80, 85, 90, 98, 102, 140, 163, 163, 171, 171, 244, 247, 253, 253, 257, 270, 272, 274, 282, 283, 298, 299, 303, 310, 315, 316, 320, 325], "permittivity_that_each_adds": [0.0, 0.0, 0.0, 0.0, 0.01, 0.0, 0.01, 0.02, 0.04, 0.02, 0.01, 0.04, 0.02, 0.0, 0.0, 1.07, 0.98, 0.92, 0.02, 0.01, 0.01, 0.03, 0.04, 0.07, 0.01, 0.01, 0.0, 0.0, 0.01, 0.03, 0.03, 0.0, 0.01], "other_optical_frequencies_cm-1": [52, 66, 81, 93, 141, 162, 251, 268, 280, 288, 311, 320], "highest_polar_longitudinal_frequency_cm-1": 331}, "ground_state": {"method": "r²SCAN", "program": "dft", "energy_above_hull_meV_per_atom": 6, "magnetic_order": "none"}, "notes_on_the_results": {"notes": ["The k-mesh may be coarse for the vibrations. It wasn't refined further, since a small error in their forces would change the static permittivity by under 4%.", "Of the 3.41 that the ions add to the mean permittivity, 1.07 comes from the vibration at 244 cm⁻¹ (kinetic energy 74% S, 16% Zn and 10% Cd), 0.98 from that at 247 cm⁻¹ (74% S, 14% Zn and 12% Cd) and 0.92 from that at 253 cm⁻¹ (72% S and 19% Zn). The polar vibrations' mean frequency, weighted by what each adds and taken over inverse squares, is 246 cm⁻¹. That leaves out those under 140 cm⁻¹, which together add only 0.10.", "The lowest optical vibration's kinetic energy is 74% Cd and 17% S, and the highest one's 94% S."]}, "run_times": {"this_property": ["r²SCAN DFPT Γ-point phonons, permittivity and Born charges with their ground state (16 atoms, 48 k-points, 150-point k-mesh for the density and further k-points of its own for the field's response): 2.8 min on 16 vCPUs (AMD EPYC)."]}}